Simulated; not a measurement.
{"formula": "MgZrRhZn", "space_group": "F-43m", "property": "orbital make-up of the electronic states", "method": {"name": "r²SCAN, with Löwdin's projections of the states", "program": "our DFT code", "known_error": "In our tests on 61 crystals, our DFT code and VASP agreed within 0.05 eV on a centre and 1 point on a share nine times in ten, but another choice of orbitals often changes a share by 10 to 60% of itself, and typically moves a centre by 0.1 eV, or by 0.3 for an early metal's d and 0.7 for a metal's p."}, "notes": ["Our DFT code projects the states on free atoms' orbitals, made orthogonal by Löwdin's method, and our own script averages over energy, so counts and shares are approximate.", "A shell's centre is the mean energy of the middle 80% of its filled states, over all its element's atoms, and its marks are the means around their 10% and 90% points. Its count includes its share of the bonds, so a formally empty shell has one too.", "In our tests against measurement (in arXiv:1505.05245 and arXiv:2007.11150), r²SCAN put the d states of Zn and Cd 1.6 to 3.2 eV too high.", "Energies are from the Fermi level, and states are counted down to −12 eV, or −17 for Zr 4d and Zn 3d. A shell may have gaps between its marks, so its centre is a mean and needn't be a level. Weight in a distant band can pull a mark far out, and the centre too.", "Densities of states are of both spins, and are converged to about 5%, except beside narrow peaks and in dips. Those at the Fermi level are averaged over about 0.1 eV, so beside a steep edge they take in its tail.", "The rest of the states lies in shells that aren't named, such as most elements' outer s, or in no orbital, as between the atoms. Most metals' empty p shells aren't projected on, so their neighbours' counts and shares take in part of that weight."], "structure": {"cell": {"a": 6.458}, "sites": [["Mg", "4a", 0, 0, 0], ["Zr", "4b", 0.5, 0.5, 0.5], ["Rh", "4c", 0.25, 0.25, 0.25], ["Zn", "4d", 0.75, 0.75, 0.75]], "relaxed_in": "r²SCAN", "starting_structure": "a calculated one from the Alexandria database"}, "values": {"filled_shells": {"Zr 4d": {"electrons_per_atom": 3.5, "centre_eV": -2.1, "lower_mark_eV": -4.8, "upper_mark_eV": -0.3}, "Rh 4d": {"electrons_per_atom": 8.5, "centre_eV": -2.49, "lower_mark_eV": -3.6, "upper_mark_eV": -1.4}, "Zn 3d": {"electrons_per_atom": 9.9, "centre_eV": -7.42, "lower_mark_eV": -7.5, "upper_mark_eV": -7.4}}, "states_at_the_fermi_level_per_eV_per_atom": 0.62, "mean_states_per_eV_per_atom_in_ranges_from_the_fermi_level": {"−1.5 to 0 eV": 0.53, "−0.3 to 0 eV": 0.65, "0 to 0.3 eV": 0.65, "0 to 1.5 eV": 0.35}, "shares_at_the_fermi_level_percent": {"Zr 4d": 56, "Rh 4d": 18, "Zn 3d": 1, "the rest": 25}, "states_at_the_fermi_level_per_eV_per_atom_of_its_element": {"Zr 4d": 1.39, "Rh 4d": 0.45, "Zn 3d": 0.025}}, "ground_state": {"method": "r²SCAN", "program": "our DFT code", "energy_above_hull_meV_per_atom": 70, "magnetic_order": "none"}, "notes_on_the_results": {"notes": ["Within 1.5 eV of the Fermi level the density of states, per eV and atom and averaged over about 0.1 eV, is highest (0.72) at −0.85 eV. It stays above half of that from −1.03 to +0.42 eV. Within 1.5 eV of the Fermi level it is lowest (0.13) at +0.55 eV."]}, "run_times": {"this_property": ["Our DFT code, r²SCAN single point with density of states (4 atoms, 10×10×10 k-mesh, 18×18×18 k-mesh for the density of states): 18 s on 4 vCPUs (AMD EPYC)."]}}